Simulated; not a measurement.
{"material": "Pm-3m TmTl(110) on Pm-3n Nb₃Ge(110)", "family": "joints between two conductors", "design": {"substrate": "Nb3Ge", "film": "TmTl", "fit": 1}, "method": "One abrupt interface between two stoichiometric slabs in vacuum, at 0 K, with the film strained to the substrate. Indices are on the axes of each space group's standard setting. Each crystal was relaxed beforehand in r²SCAN+rVV10 in VASP. The learned potential PET-MAD ranked its faces and endings, and with D3 chose the arrangement, and but for magnetic metals and some other magnets set the film's thinning and inner displacements and each slab's far face, which DFT holds as they are. r²SCAN+rVV10 in our DFT code (PAW, 480 eV, dipole correction) relaxed up to 6 Å on each side of the interface, and the same atoms of each slab alone, for up to three pairs of endings. The values are those of the pair with the highest work of separation less the cost of its two cuts, which is the potential's less what the bare slabs gain in DFT.", "check_against_measurements": {"summary": "The works were compared with published values for 30 pairs. The 6 pairs of solid elements, whose values rest on estimated surface energies, were 0.27 J/m² off (root mean square), but the 24 of a metal on a carbide, nitride or boride, mostly measured as liquid drops and then raised by 28% (the median by which the solid metals' calculated surface energies exceed their liquids' measured surface tensions), were 1.3 J/m² too high on average, and their differences hardly beat predicting none (1.15 against 1.26 J/m²). The work functions of 41 faces, nearly all of elements, were 0.31 eV off, and 0.11 eV too low on average. Works between other compounds, and the distance, are unchecked. About a fifth of the library was added after this comparison: most of its magnets, ordered alloys and semimetals, every crystal of over 24 atoms, and those with Pr, Nd or a noble gas.", "properties": {"work of separation": {"bar": "missed, with an error in a change of 1.18 J/m², against a bar of 0.45 and 1.44 for predicting no change", "least_change_taken_as_resolved": "1.45 J/m²"}, "contact potential": {"bar": "missed, with an error in a change of 0.41 eV, against a bar of 0.30 and 0.82 for predicting no change", "least_change_taken_as_resolved": "0.45 eV"}}}, "known_limit": "Where our DFT code holds a lanthanide's 4f shell in the core, it uses pslibrary's PAW files with an added f projector. That projector was set by agreement with VASP, so a repeat in VASP isn't wholly independent.", "warnings": ["The 4f electrons of Tm are held in the core, as for a trivalent atom, by pslibrary's PAW files with an added f projector that was set by agreement with VASP.", "Nothing tests how far the two crystals would react in time, or whether this interface could be grown. Other faces, endings or oxygen contents can give very different values."], "substrate": {"formula": "Nb3Ge", "space_group": "Pm-3n", "lattice_lengths_A": [5.134, 5.134, 5.134], "face": "(110)", "cells_in_the_ending": 1, "outer_planes_before_relaxing": "Nb₂, Nb₂ at 0.9 Å, Nb₂ at 1.8 Å, Ge₂ at 2.7 Å", "on_the_relaxed_bare_face": "each element's outermost atom lies at a depth of 0.0 Å for Nb and 2.6 Å for Ge", "bare_work_function_eV": 3.71}, "film": {"formula": "TmTl", "space_group": "Pm-3m", "lattice_lengths_A": [3.707, 3.707, 3.707], "face": "(110)", "cells_in_the_ending": 1, "outer_planes_before_relaxing": "TmTl, TmTl at 2.6 Å", "on_the_relaxed_bare_face": "each element's outermost atom lies at a depth of 0.0 Å for Tl and 0.1 Å for Tm", "note": "The lattice lengths are the unstrained crystal's, and the bare levels the strained film's.", "bare_work_function_eV": 3.9}, "fit": "2 cells of TmTl(110) on 1 of Nb₃Ge(110), with [1-10] along [001], in 37.3 Å² and 52 atoms; the film is strained by −2.1% and −2.1% in the plane and +2.3% along its normal", "values": {"work_of_separation_J_per_m2": 2.88, "shortest_distance_across_A": 2.86, "contact_potential_eV": 0.19}, "standard_errors": {}, "definitions": {"work_of_separation_J_per_m2": "The energy to part the interface into two relaxed slabs, with the film still strained.", "shortest_distance_across_A": "The shortest distance between an atom of the substrate and one of the film.", "contact_potential_eV": "The film's work function less the substrate's, on the bare faces that join."}, "search": ["the learned potential PET-MAD, with D3's dispersion, relaxed 30 placings of 3 pairs of endings, and has a work of separation of 3.02 J/m² for this one", "Nb₃Ge ends, before relaxing and in one cell of its face, in Nb₂, Nb₂ at 0.9 Å, Nb₂ at 1.8 Å, Ge₂ at 2.7 Å", "TmTl ends, before relaxing and in one cell of its face, in TmTl, TmTl at 2.6 Å", "the potential has no spin, and was given Y in place of Tm"], "other_endings": ["in the same DFT with Nb₃Ge ending in Ge, Nb₂ at 0.9 Å, Nb₂ at 1.8 Å, Nb₂ at 2.7 Å (the cut goes through a plane of Ge₂, and leaves it partly filled, with Ge), which ranks 0.13 J/m² behind: contact potential −0.56 eV and work of separation 2.77 J/m², with a bare work function of 4.46 eV for Nb₃Ge and Tm–Ge nearest across (its joined cell's furthest atom, of Tl, moved 1.38 Å; less sure, for a rearranged joined cell)", "in the same DFT with Nb₃Ge ending in Ge₂, Nb₂ at 0.9 Å, Nb₂ at 1.8 Å, Nb₂ at 2.7 Å, which ranks 0.42 J/m² behind: contact potential −0.87 eV and work of separation 2.44 J/m², with a bare work function of 4.77 eV for Nb₃Ge and Tl–Ge nearest across (its joined cell's furthest atom, of Tm, moved 0.71 Å)"], "bonding": "shortest distance across 2.86 Å (Tl–Nb, the film's atom first); contacts within 1.17 times their covalent radii and 0.7 Å of both atoms' shortest: Tl–Nb 18.8 per nm² at 2.86–3.31 Å, Tm–Nb 18.8 per nm² at 2.91–3.53 Å", "structure": {"cell_A": [[5.134, 0.0, 0.0], [0.0, 7.26, 0.0], [0.0, 0.0, 40.32]], "symbols": "Ge Ge Nb Nb Nb Nb Nb Nb Ge Ge Nb Nb Nb Nb Nb Nb Ge Ge Nb Nb Nb Nb Nb Nb Ge Ge Nb Nb Nb Nb Nb Nb Tm Tl Tm Tl Tm Tl Tm Tl Tm Tl Tm Tl Tm Tl Tm Tl Tm Tl Tm Tl", "substrate_atoms": 32, "positions_from_the_learned_potential_A": [[0.0, 7.2, 6.89], [2.57, 3.7, 6.9], [2.57, 6.48, 7.5], [0.0, 4.43, 7.51], [1.28, 1.82, 8.46], [3.85, 1.82, 8.46], [2.57, 4.64, 9.39], [5.13, 6.26, 9.39], [5.13, 3.61, 10.29], [2.57, 0.02, 10.29], [2.57, 2.72, 11.16], [0.0, 0.92, 11.16], [1.28, 5.44, 12.09], [3.85, 5.44, 12.09], [2.57, 0.91, 13.0], [0.0, 2.72, 13.0], [0.0, 0.0, 13.91], [2.57, 3.63, 13.91], [2.57, 6.35, 14.82], [0.0, 4.54, 14.82], [1.28, 1.81, 15.71], [3.85, 1.82, 15.71], [2.57, 4.52, 16.65], [5.13, 6.37, 16.65], [5.13, 3.67, 17.45], [2.57, 7.23, 17.43], [2.57, 2.69, 18.56], [5.13, 0.95, 18.42], [1.31, 5.45, 19.4], [3.82, 5.44, 19.4], [2.56, 0.72, 20.07], [0.0, 2.87, 20.07], [2.97, 2.78, 33.35], [0.4, 4.6, 33.43], [0.41, 2.8, 30.55], [2.98, 4.61, 30.59], [2.98, 2.8, 27.82], [0.41, 4.61, 27.82], [0.07, 2.82, 24.83], [2.63, 4.55, 25.19], [2.58, 2.87, 22.15], [0.0, 4.74, 22.19], [2.97, 6.41, 33.35], [0.4, 0.97, 33.43], [0.41, 6.43, 30.55], [2.98, 0.98, 30.59], [2.98, 6.43, 27.82], [0.41, 0.98, 27.82], [0.09, 6.45, 25.09], [2.63, 1.07, 25.11], [2.57, 6.39, 22.61], [0.01, 0.64, 21.85]], "relaxed_positions_A": [[0.0, 7.2, 6.89], [2.57, 3.7, 6.9], [2.57, 6.48, 7.5], [0.0, 4.43, 7.51], [1.28, 1.82, 8.46], [3.85, 1.82, 8.46], [2.57, 4.64, 9.39], [5.13, 6.26, 9.39], [5.13, 3.61, 10.29], [2.57, 0.02, 10.29], [2.57, 2.72, 11.16], [0.0, 0.92, 11.16], [1.28, 5.44, 12.09], [3.85, 5.44, 12.09], [2.57, 0.91, 13.0], [0.0, 2.72, 13.0], [0.0, 0.0, 13.91], [2.57, 3.63, 13.91], [2.57, 6.35, 14.82], [0.0, 4.54, 14.82], [1.28, 1.82, 15.7], [3.86, 1.82, 15.7], [2.57, 4.52, 16.63], [5.13, 6.38, 16.62], [5.13, 3.67, 17.44], [2.57, 7.22, 17.43], [2.57, 2.69, 18.54], [5.14, 0.95, 18.46], [1.31, 5.44, 19.39], [3.82, 5.43, 19.39], [2.58, 0.66, 20.05], [0.01, 2.86, 20.05], [2.81, 2.69, 33.23], [0.24, 4.51, 33.31], [0.25, 2.71, 30.43], [2.82, 4.52, 30.47], [2.82, 2.71, 27.7], [0.25, 4.52, 27.7], [0.05, 2.72, 24.74], [2.63, 4.49, 25.11], [2.58, 2.79, 22.03], [0.01, 4.66, 22.28], [2.81, 6.32, 33.23], [0.24, 0.88, 33.31], [0.25, 6.34, 30.43], [2.82, 0.89, 30.47], [2.82, 6.34, 27.7], [0.25, 0.89, 27.7], [0.07, 6.42, 25.03], [2.61, 1.02, 24.94], [2.58, 6.32, 22.56], [0.01, 0.54, 21.75]], "largest_force_eV_per_A": 0.07}, "run_times": ["structure search with the learned potential PET-MAD and D3 (52 atoms): 137 s on 16 vCPUs (AMD EPYC).", "r²SCAN+rVV10 relaxation of a slab in our DFT code, 7 runs (20 to 52 atoms): 81 to 224 s each on 16 vCPUs (Intel Xeon).", "r²SCAN+rVV10 single point of a slab in our DFT code, 7 runs (20 to 52 atoms): 44 to 151 s each on 16 vCPUs (Intel Xeon)."]}